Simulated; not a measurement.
{"formula": "BaMnO3", "space_group": "P6_3cm", "property": "magnetic ground state among collinear orders", "method": {"name": "r²SCAN+U (U = 1.7 eV on Mn)", "program": "dft", "known_error": "On oxides and halides with a U in our tests, it told rightly whether a magnet has a net moment or is an antiferromagnet in 158 of 184, missed measured ordered moments by 0.3 μB on average, and gave an order to 10 of 11 that really have none. Its competing phases and elements may have used any of our builds. Put on one zero, their energies agreed within 0.13 meV per atom in nine of ten, but about one magnetic run in fifty ended in another state."}, "notes": ["The moments are spins alone, and a site's is that within a sphere whose radius is about 0.4 of its atom's shortest bond.", "A label such as Mn1 counts that element's sites, in the structure's order.", "In our tests on oxides, the gap in r²SCAN with a U missed measured ones by 0.5 eV on average, and was about as often too wide as too narrow."], "caution": "Some of these results are doubtful; see the notes after them.", "structure": {"cell": {"a": 9.906, "c": 4.868}, "sites": [["Ba", "6c", 0.3338, 0, 0], ["Mn", "2a", 0, 0, 0.1899], ["Mn", "4b", "1/3", "2/3", 0.2934], ["O", "6c", 0.1477, 0, 0.4378], ["O", "12d", 0.1856, 0.5188, 0.545]], "relaxed_in": "r²SCAN+U (U = 1.7 eV on Mn)", "starting_structure": "a calculated one from the Alexandria database"}, "values": {"magnetic_order": "antiferromagnetic", "kind_of_order_is_decided_in_this_method": true, "net_moment_μB_per_formula_unit": 0.0, "site_moments_μB": {"Mn1": [2.54, -2.54], "Mn2": [2.54, -2.54]}, "list_of_orders": [{"order": "the ground state's order (spins opposed in all of the Mn1–Mn1 pairs at 2.46 Å, all of the Mn2–Mn2 pairs at 2.46 Å, all at 5.72 Å and half of the Mn1–Mn2 pairs at 5.75 Å)", "energy_meV_per_magnetic_atom": -92}, {"order": "spins opposed in all of the Mn1–Mn1 pairs at 2.46 Å, all of the Mn2–Mn2 pairs at 2.46 Å, 2/3 at 5.72 Å and 2/3 of the Mn1–Mn2 pairs at 5.75 Å", "energy_meV_per_magnetic_atom": -92}, {"order": "spins opposed in all of the Mn1–Mn1 pairs at 2.46 Å, all of the Mn2–Mn2 pairs at 2.46 Å, 2/3 at 5.72 Å and 1/3 of the Mn1–Mn2 pairs at 5.75 Å", "energy_meV_per_magnetic_atom": -92}, {"order": "parallel spins", "energy_meV_per_magnetic_atom": 0}]}, "measured": ["The measured magnetic order is antiferromagnetic, antiparallel along each chain and turned by 120° between chains, at 1.7 K, by neutron diffraction, on a powder (Cussen and Battle, Chemistry of Materials, 2000).", "The measured ordered moment of its Mn atoms is 1.31 μB, at 1.7 K, by neutron diffraction, on a powder (Cussen and Battle, Chemistry of Materials, 2000).", "A real order can be non-collinear, or repeat over a longer distance than any of the few arrangements that are calculated.", "An ordered moment that is measured by neutrons includes the orbital part, and in an antiferromagnet is lowered by zero-point fluctuations of the spins, while a calculated one is the spin within a sphere."], "ground_state": {"method": "r²SCAN+U", "program": "dft", "energy_above_hull_meV_per_atom": 0}, "notes_on_the_results": {"notes": ["By their coarse meshes of k-points, the list's energies can be several meV off.", "Spins are opposed in all of the Mn1–Mn1 pairs at 2.43 Å and in all of the Mn2–Mn2 pairs at 2.43 Å.", "This is the lowest state found from 20 collinear starts. The list's distances and energies, per Mn, are from rougher runs with fewer k-points, on the structure relaxed from parallel spins. With the two compared states relaxed and with the full k-points, this state lies 99 meV per Mn below parallel spins. The list leaves out further states, from −92 up."]}}